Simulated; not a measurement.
{"formula": "AgNi2GaF8", "space_group": "Cmmm", "property": "electric field gradients and quadrupole couplings", "method": {"name": "r²SCAN+U (U = 2.4 eV on Ni)", "program": "our DFT code", "known_error": "In our tests on 74 crystals, none a known magnet or with a U, 83 quadrupole couplings lay typically 10% from the measured ones, but small ones can be far off, and in four salts with nearly degenerate d orbitals Fe's Mössbauer splittings were mostly 1.6 to 3 times too large."}, "notes": ["The gradients are for atoms at rest. Vzz is the tensor's principal value of largest size. A coupling is the size of eQVzz/h, for the isotope's tabulated quadrupole moment Q (Stone, IAEA, INDC(NDS)-0833, 2021). A site's number counts its element's sites in the structure's order.", "The gradient at Ni is less sure than the known error says. In our repeats of gradients over 0.3 × 10²¹ V/m² that passed our other checks, our DFT code's and VASP's sizes differed by over a quarter at 17 of 48 sites of Ni and 12 of 44 of Ir, against 4% of all others.", "The gradients are those of the magnetic state, whose order, uneven filling of the orbitals or slight distortion can give a site a gradient or an asymmetry that the structure's symmetry forbids. Where it makes a site's atoms differ, the largest is given. An NQR line leaves out the hyperfine field of that order, which would split it.", "The remaining notes are on the crystal's structure and ground state.", "In our tests on five chlorides and bromides, the gap in r²SCAN with a U was up to 1.5 eV too narrow. We have tested no fluoride, whose gap may be several eV too narrow.", "r²SCAN+U can choose the wrong magnetic order, or give one to a crystal that really has none."], "caution": "Some of these results are doubtful; see the notes after them.", "structure": {"cell": {"a": 6.656, "b": 6.807, "c": 6.489}, "sites": [["Ag", "2a", 0, 0, 0], ["Ni", "4l", 0, 0.5, 0.2528], ["Ga", "2d", 0, 0, 0.5], ["F", "4i", 0, 0.3286, 0], ["F", "4j", 0, 0.2915, 0.5], ["F", "8o", 0.2032, 0, 0.2999]], "relaxed_in": "r²SCAN+U (U = 2.4 eV on Ni)", "starting_structure": "a calculated one from the Alexandria database"}, "values": {"sites": {"Ag": {"Vzz_1e21_V_per_m2": 7.52, "asymmetry": 0.81}, "Ni": {"Vzz_1e21_V_per_m2": -1.41, "asymmetry": 0.99, "isotope": "61Ni", "quadrupole_coupling_size_MHz": 5.53, "highest_NQR_line_MHz": 3.18}, "Ga": {"Vzz_1e21_V_per_m2": 4.96, "asymmetry": 0.6, "Vzz_axis": "along b (towards a neighbouring F)", "isotope": "69Ga", "quadrupole_coupling_size_MHz": 20.5, "highest_NQR_line_MHz": 10.9}, "F1": {"Vzz_1e21_V_per_m2": -8.04, "asymmetry": 0.94}, "F2": {"Vzz_1e21_V_per_m2": -10.4, "asymmetry": 0.81}, "F3": {"Vzz_1e21_V_per_m2": 12.7, "asymmetry": 0.33}}}, "ground_state": {"method": "r²SCAN+U", "program": "our DFT code", "energy_above_hull_meV_per_atom": 85, "magnetic_order": "antiferromagnetic"}, "notes_on_the_results": {"notes": ["By Löwdin's projections, Ga's p orbital along the axis of Vzz holds 0.36 electrons, and the two across it 0.37 each on average. These counts move charge from anions to cations, so they compare only between sites with like neighbours, and to about 0.03 electron. In our tests an imbalance of under 0.2 electron followed the gradient poorly.", "Where the asymmetry is near 1, Vzz's sign and axis say little."]}, "run_times": {"this_property": ["Our DFT code, r²SCAN+U single point with electric field gradients (12 atoms, 256 k-points, spin-polarised): 86 s on 4 vCPUs (AMD EPYC).", "Our DFT code, r²SCAN+U single point (12 atoms, 256 k-points, spin-polarised): 93 s on 4 vCPUs (AMD EPYC).", "Together these used 12 vCPU-minutes."]}}